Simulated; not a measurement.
{"formula": "Ba2PtZn2", "space_group": "C2/m", "property": "Bader charges", "method": {"name": "r²SCAN, with Bader's analysis of the density", "program": "our DFT code", "known_error": "In our tests on over 100 crystals, our DFT code's and VASP's mean charges of an element differed by 0.01 e in the median, and by about 0.3 e at most, in perchlorates, where our DFT code's match a calculation with all the electrons."}, "notes": ["Sites are numbered by element in the order of the structure's list, and are given only where an element's atoms differ by 0.05 e or more.", "A Bader charge is not an oxidation state: in a salt it's usually smaller, and in an alloy it also counts how the atoms share the space.", "Our own script averages the atoms' charges, and gives any maximum of the density on a bond between two like atoms of a non-metal or metalloid to those atoms.", "Electrons between the atoms, as in an electride, count as an atom's unless the density has a maximum there.", "The values leave out spin–orbit coupling."], "values": {"mean_charges_e": {"Ba": 1.16, "Pt": -1.43, "Zn": -0.44}, "charges_of_unlike_sites_e": {"Ba1": 1.11, "Ba2": 1.21, "Zn1": -0.17, "Zn2": -0.72}, "mean_basin_volumes_Å3": {"Ba": 30.5, "Pt": 32.6, "Zn": 27.9}}, "structure": {"cell": {"a": 12.122, "b": 4.372, "c": 12.293, "beta": 113.5}, "sites": [["Ba", "4i", 0.0881, 0, 0.3872], ["Ba", "4i", 0.2982, 0, 0.867], ["Pt", "4i", 0.4277, 0, 0.1834], ["Zn", "4i", 0.0359, 0, 0.9088], ["Zn", "4i", 0.3722, 0, 0.3641]], "relaxed_in": "r²SCAN", "starting_structure": "a calculated one from the Alexandria database"}, "ground_state": {"method": "r²SCAN", "program": "our DFT code", "energy_above_hull_meV_per_atom": 32, "magnetic_order": "none"}, "run_times": {"this_property": ["Our DFT code, r²SCAN single point with Bader charges (10 atoms, 320 k-points): 17 s on 16 vCPUs (AMD EPYC)."]}}